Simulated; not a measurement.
{"formula": "Na2SrPuBr8", "space_group": "P2/m", "property": "relaxed structure and formation energy", "method": {"name": "r²SCAN+U (U = 1 eV on Pu)", "program": "dft", "known_error": "On 18 oxides and halides of Np and Pu in our tests, each left out of the fit of its elements' energies, it missed measured formation enthalpies by 0.04 eV per atom on average, but, partly against estimated enthalpies, it put some halides 0.05 to 0.27 too low."}, "notes": ["A learned potential took the relaxation's first steps, and DFT finished it. No distortion of lower symmetry was looked for, except any that an order of spins or orbitals brings, so the crystal may be unstable against one.", "The values with spin–orbit coupling rest on a further run, with no atom moved and the spins started along c. All the others leave it out.", "The hull is built from a list of measured and predicted phases of these elements, in the same method. Most of those were relaxed by a learned potential and then loosely by DFT, which in a few left the potential's cell as it was.", "The energies of the metals with a U, and of O₂, F₂ and Cl₂, each have a shift that is fitted to measured formation enthalpies.", "The density takes Pu's mass number as 244.", "A label such as Br1 counts that element's sites, in the structure's order.", "Our list of phases has no other structure of this formula, so none was compared.", "The moments on plutonium are the spins alone, without the orbital moment, which opposes the spin and is usually as large or larger. The real moments on plutonium, and their order, may be quite different, or they may vanish.", "Plutonium has no stable isotope, so this crystal is radioactive.", "The formation energy isn't corrected for spin–orbit coupling.", "In our tests on NpO₂ and PuO₂, the gap in r²SCAN+U was 0.9 to 1.4 eV too narrow (against the measured gaps in McCleskey et al., J. Appl. Phys. 113, 013515, 2013).", "r²SCAN+U can choose the wrong magnetic order, or give one to a crystal that really has none."], "caution": "Some of these results are doubtful; see the notes after them.", "values": {"formation_energy_eV_per_atom": -1.829, "energy_above_hull_meV_per_atom": 47, "band_gap_eV": 0.62, "gap_is_direct": true, "least_direct_gap_eV": 0.62, "density_g_per_cm3": 4.04, "volume_Å3_per_atom": 34.86, "magnetic_order": "ferromagnetic", "kind_of_order_is_decided_in_this_method": false, "net_moment_μB_per_formula_unit": 4.0, "band_gap_with_spin_orbit_eV": 0.63, "dimensions_of_bonding": 3, "is_polar": false, "nearest_neighbours_Å": {"Pu–Br": 2.76, "Na–Br": 2.85, "Sr–Br": 2.93}, "neighbours": {"Na": "6 Br (2 at 2.85, 2 at 3.07 and 2 at 3.11 Å) [NaBr₆ octahedron, angles 82 to 98°]", "Sr": "6 Br (2 at 2.93 and 4 at 3.12 Å) [SrBr₆ octahedron, angles 75 to 105°]", "Pu": "6 Br (2 at 2.76 and 4 at 2.78 Å) [PuBr₆ octahedron, angles 87 to 93°]", "Br1": "2 Na at 2.85 Å and 1 Sr at 2.93 Å", "Br2": "1 Pu at 2.76 Å and 2 Na at 3.11 Å", "Br3": "1 Pu at 2.78 Å, 1 Na at 3.07 Å and 1 Sr at 3.12 Å"}, "lowest_mixture_of_other_formulas": [{"formula": "Na2PuBr6", "space_group": "Pnnm", "share_of_atoms": 0.75, "formation_energy_eV_per_atom": -1.694, "structure_is_from": "Alexandria"}, {"formula": "SrBr2", "space_group": "Pnma", "share_of_atoms": 0.25, "formation_energy_eV_per_atom": -2.42, "structure_is_from": "the Materials Project"}], "energy_above_that_mixture_meV_per_atom": 47}, "structure": {"cell": {"a": 6.652, "b": 8.98, "c": 7.006, "beta": 91.68}, "sites": [["Na", "2i", 0, 0.2393, 0], ["Sr", "1g", 0.5, 0, 0.5], ["Pu", "1h", 0.5, 0.5, 0.5], ["Br", "2m", 0.228, 0, 0.163], ["Br", "2n", 0.2484, 0.5, 0.1789], ["Br", "4o", 0.2695, 0.2745, 0.6554]], "relaxed_in": "r²SCAN+U (U = 1 eV on Pu)", "before_relaxation": {"source": "a calculated one from the Alexandria database", "space_group": "P2/m", "cell": {"a": 6.865, "b": 8.999, "c": 7.1, "beta": 92.91}, "sites": [["Na", "2i", 0, 0.2385, 0], ["Sr", "1g", 0.5, 0, 0.5], ["Pu", "1h", 0.5, 0.5, 0.5], ["Br", "2m", 0.2253, 0, 0.1666], ["Br", "2n", 0.2451, 0.5, 0.186], ["Br", "4o", 0.2795, 0.2769, 0.6591]]}}, "notes_on_the_results": {"notes": ["The lowest orders that were compared lie within 1 meV per magnetic atom of each other, so in this method the crystal would order only below about 10 K, if at all, unless other pairs of spins couple more strongly.", "Through its 6 Br, Na shares edges with 2 Na, and corners with 4 Sr and 4 Pu. Through its 6 Br, Sr shares edges with 2 Pu, and corners with 8 Na. Through its 6 Br, Pu shares edges with 2 Sr, and corners with 8 Na.", "The formation energy is relative to bcc Na, fcc Sr (ferromagnetic in r²SCAN, unlike the real metal; the moments lower that metal by about 8 meV per Sr atom), Pu's fitted energy and solid Br₂.", "The magnetic order is undecided, since the lowest states are too close to rank with confidence.", "Occupations of the f shells' natural orbitals, out of 1 for each spin, with U = 1 eV on Pu: Pu, majority 0.99 × 4, 0.23, 0.19, 0.15 and minority 0.11, 0.10, 0.09, 0.03 × 3, 0.00. These 5f orbitals are found without spin–orbit coupling, which would mix them, so the real states are combinations of them.", "The electrons with a U may settle in several states, and this is the lowest that a search found in this cell.", "The band gap is direct, at the zone-boundary point k = (0.5, 0, 0). Both edges of the gap belong to the majority spin. The conduction bands are as low at a point near k = (0.27, 0, 0.27), to within 0.01 eV. Here k is in the reciprocal axes of the conventional cell.", "Spin–orbit coupling changes the gap by at most a third, and on average narrows the direct gaps by under a third of the least one, so the bands are taken not to be inverted by it."]}, "run_times": {"relaxation_and_ground_state": ["The learned potential PET-OMat, first guess at the structure, which DFT may not use (12 atoms): 9 s on 4 vCPUs (Intel Xeon).", "r²SCAN+U single point, 7 runs (12 atoms, spin-polarised): from 28 s (16 k-points, light settings) to 2.1 min (48 k-points, light settings) on 4 vCPUs, summing to 7.4 min.", "r²SCAN+U single point, 13 runs (spin-polarised): from 33 s (12 atoms, 54 k-points, light settings) to 2.3 min (24 atoms, 60 k-points) on 16 vCPUs (Intel Xeon), summing to 14 min.", "r²SCAN+U search for the lowest filling of the orbitals, 2 runs (12 atoms, 8 k-points, spin-polarised, light settings): 15 s to 1.8 min each on 4 vCPUs.", "r²SCAN+U relaxation (12 atoms, 48 k-points, spin-polarised, 12 steps): 4.0 min on 16 vCPUs (Intel Xeon).", "r²SCAN+U single point with band energies, 3 runs (12 atoms, spin-polarised): from 30 s (36 k-points, bands at 15 k-points) to 54 s (120 k-points, bands at 88 k-points) on 16 vCPUs (Intel Xeon), summing to 2.3 min.", "r²SCAN+U+SOC single point with band energies, 2 runs (12 atoms, 36 k-points): 79 s (bands at 15 k-points) and 19 min (with a search for the band edges over many further k-points) on 16 vCPUs.", "Together these used 11 vCPU-hours."]}}